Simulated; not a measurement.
{"subject": "Diffusion of Zr in place of Al, with one Al vacancy, along the Σ5 (310)[001] symmetric tilt boundary of RhAl (CsCl type)", "series": ["Vacancies, alone or with a guest, diffusing along the Σ5 (310)[001] symmetric tilt boundary of RhAl (CsCl type), in which the moving element changes", "Diffusion of Zr in place of Al, with one Al vacancy, along grain boundaries of RhAl (CsCl type), in which the boundary changes"], "method": "Plane-wave PAW r²SCAN, at a cutoff of 450 eV, with no spin–orbit coupling, zero-point energy, tunnelling or entropy. The periodic cell has 156 sites and one defect, 8.9 Å from its images. Its size is fixed, as are the atoms at its second boundary, 12.7 Å away. The perfect crystal's cell has 128 sites, and meshes that are about as dense. A learned potential proposed the defect's forms and the hops between them, some of several atoms at once, within about 4.5 Å of the boundary. An optimiser of ours then relaxed on r²SCAN's forces the forms that might be lowest, and the forms and saddles of the lowest routes, aiming at 0.03 eV/Å, on 5 k-points and with a Gaussian smearing of 0.25 eV. Those runs had no spin. It passed by those of the host's hops that the potential, corrected by the case's DFT results, put about 0.3 eV or more under their route's top. Hops in which atoms pass from site to site in a ring round the cell, or that take an antisite about half its width from the rest of the defect, were left out. Each relaxed hop was traced from end to end, in steps that move no atom by more than about 1 Å, so a short one may have no points but its ends and its top. No frequencies were calculated. Each energy is a single point on 27 k-points, with a search for lower electronic states, extrapolated from a smearing of 0.15 eV. There the program solves a few k-points and interpolates to the rest, and the search's trials take a coarser mesh. The other methods are such single points on r²SCAN's deciding structures, on 27 k-points, scaled to their own volume of RhAl: PBEsol (360 eV, lengths × 0.9977) and RPBE (360 eV, lengths × 1.0142). Lengths, charges and moments are r²SCAN's. A route is a chain of hops that carries Zr on without end, at least partly along the named direction, and its migration barrier is its highest point over that defect's lowest form. A guest and its vacancy or extra atom travel together, within about half the cell's width, so routes on which they part are left out. Of the host's atoms only Al was sent from site to site, so forms and routes with antisites weren't sought, though any that turned up count. They could raise or lower the barrier. Each migration barrier counts from the lowest state in its own cell, so where the boundary binds the mover it can have a higher one than the crystal and still carry more.", "known_errors": "In random cases without a gap, a second search, twice as hard and on another potential, changed the easiest direction's value by 0.03 eV on average (2% of the mean value), and by over 0.1 eV in 4 of 32, and the other direction's by 0.02 eV on average (1% of the mean value), and by over 0.1 eV in 3 of 32. In tests, mostly of metals' grain boundaries, a new search in a cell of about twice the area changed the easiest direction's value by 0.15 eV on average (8% of the mean value), and by over 0.1 eV in 7 of 12, and the other direction's by 0.13 eV on average (6% of the mean value), and by over 0.1 eV in 3 of 11. One ordered boundary or interface at 0 K isn't a real one, which is more disordered and has many routes. ", "lab_check": "Too few measurements could be compared to pass or fail our migration barriers in conducting compounds. The mean error of r²SCAN was 1.56 eV for 3 loosely measured activation energies of guests in films of TiN (205% of their size, with all of ours too high). Such measurements disagree widely, and a film may have open gaps between its grains.", "clean_boundary": {"method": "r²SCAN", "crystal": "CsCl type", "sigma": 5, "disorientation_deg": 36.87, "energy_J_m2": 1.503, "excess_volume_A": 0.47, "work_of_separation_J_m2": 3.5, "roomiest_hole_radius_A": 2.24, "roomiest_hole_radius_in_the_bulk_A": 1.67, "repeat_in_coincidence_cells": 1, "found_by": "A search of 1,000 trials on interatomic potentials, ranked by the learned PET-MAD, varied the grains' slide, the boundary's number of atoms and its repeat, at the crystal's composition. r²SCAN relaxed the lowest candidates, and this is the lowest of those that ended soundly, or the simplest that ties with it."}, "in_the_perfect_crystal": [{"defect": "Zr in place of Al, with one Al vacancy", "searched": {"PET-MAD": {"starts": 20, "forms": 4, "paths": 4}, "r²SCAN": {"forms": 4, "paths": 1, "further_tops_looked_at": 1}}, "forms": [{"form": "A", "Zr": {"neighbours_A": {"Rh": [2.63, 2.64, 2.64, 2.64, 2.65, 2.66, 2.66, 2.68], "Al": [3.0, 3.0, 3.0, 3.04, 3.04, 3.04]}, "next_atom_beyond_those_A": 4.2, "Voronoi_volume_A3": 14.2, "from_the_nearest_Al_site_A": 0.04, "Bader_charge_e": 1.7}, "emptiest_Al_site_before_it_was_emptied": {"neighbours_A": {"Rh": [2.58, 2.58, 2.58, 2.58, 2.58, 2.58, 2.58, 2.58], "Al": [2.98, 2.98, 2.98, 2.98, 2.98, 2.98]}, "next_atom_beyond_those_A": 4.21, "Voronoi_volume_A3": 13.2}, "nearest_atom_to_that_site_now_A": 2.49, "Zr_to_that_A": 5.12, "over_the_lowest_form_eV": {"r²SCAN": 0.0}}, {"form": "B", "Zr": {"neighbours_A": {"Rh": [2.6, 2.6, 2.6, 2.6, 2.69, 2.69, 2.69, 2.69], "Al": [3.01, 3.01, 3.01, 3.01, 3.1]}, "next_atom_beyond_those_A": 4.11, "Voronoi_volume_A3": 14.6, "from_the_nearest_Al_site_A": 0.11, "Bader_charge_e": 1.68}, "emptiest_Al_site_before_it_was_emptied": {"neighbours_A": {"Rh": [2.58, 2.58, 2.58, 2.58, 2.58, 2.58, 2.58, 2.58], "Al": [2.98, 2.98, 2.98, 2.98, 2.98, 2.98]}, "next_atom_beyond_those_A": 4.21, "Voronoi_volume_A3": 13.2}, "nearest_atom_to_that_site_now_A": 2.59, "Zr_to_that_A": 2.87, "over_the_lowest_form_eV": {"r²SCAN": 0.02}}, {"form": "C", "Zr": {"neighbours_A": {"Rh": [2.62, 2.62, 2.65, 2.65, 2.65, 2.65, 2.66, 2.66], "Al": [3.0, 3.0, 3.0, 3.01, 3.03, 3.03]}, "next_atom_beyond_those_A": 4.21, "Voronoi_volume_A3": 14.1, "from_the_nearest_Al_site_A": 0.03, "Bader_charge_e": 1.69}, "emptiest_Al_site_before_it_was_emptied": {"neighbours_A": {"Rh": [2.58, 2.58, 2.58, 2.58, 2.58, 2.58, 2.58, 2.58], "Al": [2.98, 2.98, 2.98, 2.98, 2.98, 2.98]}, "next_atom_beyond_those_A": 4.21, "Voronoi_volume_A3": 13.2}, "nearest_atom_to_that_site_now_A": 2.56, "Zr_to_that_A": 4.19, "over_the_lowest_form_eV": {"r²SCAN": 0.06}}], "main_hops": [{"hop": 1, "between_forms": ["B", "B"], "atoms_that_move_A": [["Zr", 2.76]], "Zr_at_the_top": {"neighbours_A": {"Rh": [2.42, 2.42, 2.42, 2.42]}, "next_atom_beyond_those_A": 3.31, "Voronoi_volume_A3": 18.2, "Bader_charge_e": 1.7}, "top_over_its_two_ends_eV": {"r²SCAN": [2.51, 2.51]}, "top_over_the_lowest_form_eV": {"r²SCAN": 2.52}}], "lowest_route_in_any_direction": {"hops_in_a_repeat": 5, "repeat_A": 2.98, "highest_hop": 1, "migration_barrier_eV": {"r²SCAN": 2.52, "PBEsol": 2.51, "RPBE": 2.33}}}], "at_the_boundary": [{"defect": "Zr in place of Al, with one Al vacancy", "searched": {"PET-MAD": {"starts": 91, "forms": 72, "paths": 133}, "r²SCAN": {"forms": 19, "paths": 13}}, "forms": [{"form": "A", "Zr": {"height_A": 0.0, "neighbours_A": {"Rh": [2.63, 2.63]}, "next_atom_beyond_those_A": 2.9, "Voronoi_volume_A3": 19.5, "from_the_nearest_Al_site_A": 1.31}, "emptiest_Al_site_before_it_was_emptied": {"height_A": 1.3, "neighbours_A": {"Rh": [2.5, 2.5, 2.53, 2.53, 2.62, 2.62], "Al": [2.6, 2.84, 2.9, 2.98, 2.98, 3.13]}, "next_atom_beyond_those_A": 3.96, "Voronoi_volume_A3": 14.2}, "nearest_atom_to_that_site_now_A": 1.31, "Zr_to_that_A": 1.31, "over_the_lowest_form_eV": {"r²SCAN": 0.0}}, {"form": "B", "Zr": {"height_A": 1.1, "neighbours_A": {"Rh": [2.54, 2.6, 2.66, 2.75, 2.75, 2.84], "Al": [2.63, 3.01, 3.02, 3.08]}, "next_atom_beyond_those_A": 3.22, "Voronoi_volume_A3": 16.8, "from_the_nearest_Al_site_A": 0.32}, "emptiest_Al_site_before_it_was_emptied": {"height_A": 1.3, "neighbours_A": {"Rh": [2.5, 2.5, 2.53, 2.53, 2.62, 2.62], "Al": [2.6, 2.84, 2.9, 2.98, 2.98, 3.13]}, "next_atom_beyond_those_A": 3.96, "Voronoi_volume_A3": 14.2}, "nearest_atom_to_that_site_now_A": 2.27, "Zr_to_that_A": 2.82, "over_the_lowest_form_eV": {"r²SCAN": 1.84}}, {"form": "C", "Zr": {"height_A": 1.87, "neighbours_A": {"Rh": [2.52, 2.52, 2.75, 2.75, 2.78, 2.78, 2.81, 2.81], "Al": [3.01, 3.01, 3.07, 3.24]}, "next_atom_beyond_those_A": 3.81, "Voronoi_volume_A3": 16.0, "from_the_nearest_Al_site_A": 0.17}, "emptiest_Al_site_before_it_was_emptied": {"height_A": 3.06, "neighbours_A": {"Rh": [2.47, 2.47, 2.59, 2.59, 2.6, 2.6, 2.61, 2.61], "Al": [2.95, 2.98, 2.98, 2.98, 3.01, 3.2]}, "next_atom_beyond_those_A": 4.18, "Voronoi_volume_A3": 13.2}, "nearest_atom_to_that_site_now_A": 2.41, "Zr_to_that_A": 2.89, "over_the_lowest_form_eV": {"r²SCAN": 2.47}}, {"form": "D", "Zr": {"height_A": 2.91, "neighbours_A": {"Rh": [2.5, 2.5, 2.65, 2.65, 2.71, 2.71, 2.77, 2.77], "Al": [3.01, 3.01, 3.08, 3.1, 3.14]}, "next_atom_beyond_those_A": 4.13, "Voronoi_volume_A3": 14.8, "from_the_nearest_Al_site_A": 0.18}, "emptiest_Al_site_before_it_was_emptied": {"height_A": 1.94, "neighbours_A": {"Rh": [2.51, 2.51, 2.64, 2.64, 2.69, 2.69, 2.71, 2.71], "Al": [2.9, 2.98, 2.98, 3.01, 3.16]}, "next_atom_beyond_those_A": 3.88, "Voronoi_volume_A3": 14.4}, "nearest_atom_to_that_site_now_A": 2.57, "Zr_to_that_A": 2.85, "over_the_lowest_form_eV": {"r²SCAN": 2.86}}, {"form": "E", "Zr": {"height_A": 3.92, "neighbours_A": {"Rh": [2.6, 2.6, 2.62, 2.62, 2.71, 2.71, 2.75, 2.75], "Al": [2.91, 3.01, 3.01, 3.05, 3.16]}, "next_atom_beyond_those_A": 4.07, "Voronoi_volume_A3": 14.9, "from_the_nearest_Al_site_A": 0.12}, "emptiest_Al_site_before_it_was_emptied": {"height_A": 3.06, "neighbours_A": {"Rh": [2.47, 2.47, 2.59, 2.59, 2.6, 2.6, 2.61, 2.61], "Al": [2.95, 2.98, 2.98, 2.98, 3.01, 3.2]}, "next_atom_beyond_those_A": 4.18, "Voronoi_volume_A3": 13.2}, "nearest_atom_to_that_site_now_A": 2.39, "Zr_to_that_A": 2.83, "over_the_lowest_form_eV": {"r²SCAN": 3.1}}, {"form": "F", "Zr": {"height_A": 3.96, "neighbours_A": {"Rh": [2.63, 2.64, 2.65, 2.65, 2.65, 2.66, 2.69, 2.71], "Al": [2.89, 2.98, 3.0, 3.04, 3.04, 3.07]}, "next_atom_beyond_those_A": 4.12, "Voronoi_volume_A3": 14.2, "from_the_nearest_Al_site_A": 0.02}, "emptiest_Al_site_before_it_was_emptied": {"height_A": 3.06, "neighbours_A": {"Rh": [2.47, 2.47, 2.59, 2.59, 2.6, 2.6, 2.61, 2.61], "Al": [2.95, 2.98, 2.98, 2.98, 3.01, 3.2]}, "next_atom_beyond_those_A": 4.18, "Voronoi_volume_A3": 13.2}, "nearest_atom_to_that_site_now_A": 2.39, "Zr_to_that_A": 4.18, "over_the_lowest_form_eV": {"r²SCAN": 3.17}}], "main_hops": [{"hop": 1, "between_forms": ["A", "one that isn't listed"], "atoms_that_move_A": [["Al", 2.89], ["Zr", 1.06]], "Zr_at_the_top": {"height_A": 0.93, "neighbours_A": {"Rh": [2.59, 2.63, 2.7, 2.72, 2.81, 2.84], "Al": [2.66, 2.95, 3.07, 3.13, 3.15, 3.15]}, "next_atom_beyond_those_A": 3.49, "Voronoi_volume_A3": 16.6}, "top_over_the_lowest_form_eV": {"r²SCAN": 2.69}}, {"hop": 2, "between_forms": ["B", "B"], "atoms_that_move_A": [["Zr", 2.64]], "Zr_at_the_top": {"height_A": 1.05, "neighbours_A": {"Rh": [2.42, 2.45, 2.54], "Al": [2.83, 2.83]}, "next_atom_beyond_those_A": 3.26, "Voronoi_volume_A3": 19.0}, "top_over_its_two_ends_eV": {"r²SCAN": [0.95, 0.95]}, "top_over_the_lowest_form_eV": {"r²SCAN": 2.79}}, {"hop": 3, "between_forms": ["C", "D"], "atoms_that_move_A": [["Zr", 2.73]], "Zr_at_the_top": {"height_A": 2.31, "neighbours_A": {"Rh": [2.36, 2.37, 2.54, 2.54]}, "next_atom_beyond_those_A": 3.28, "Voronoi_volume_A3": 19.5}, "top_over_its_two_ends_eV": {"r²SCAN": [2.33, 1.94]}, "top_over_the_lowest_form_eV": {"r²SCAN": 4.8}}, {"hop": 4, "between_forms": ["one that isn't listed", "one that isn't listed"], "atoms_that_move_A": [["Al", 2.98]], "Al_at_the_top": {"height_A": 2.52, "neighbours_A": {"Rh": [2.26, 2.27, 2.32, 2.33]}, "next_atom_beyond_those_A": 3.26, "Voronoi_volume_A3": 17.7}, "top_over_the_lowest_form_eV": {"r²SCAN": 4.89}}, {"hop": 5, "between_forms": ["E", "F"], "atoms_that_move_A": [["Al", 2.9]], "Al_at_the_top": {"height_A": 2.91, "neighbours_A": {"Rh": [2.26, 2.33, 2.4, 2.48]}, "next_atom_beyond_those_A": 2.94, "Voronoi_volume_A3": 17.3}, "top_over_its_two_ends_eV": {"r²SCAN": [1.88, 1.81]}, "top_over_the_lowest_form_eV": {"r²SCAN": 4.98}}], "lowest_route_along_[001]": {"hops_in_a_repeat": 5, "repeat_A": {"[001]": 2.98, "[1-30]": 0.0}, "highest_hop": 2, "migration_barrier_eV": {"r²SCAN": 2.79, "PBEsol": 2.73, "RPBE": 2.49}}, "lowest_route_along_[1-30]": {"hops_in_a_repeat": 21, "repeat_A": {"[001]": 0.0, "[1-30]": 9.42}, "highest_hop": 5, "migration_barrier_eV": {"r²SCAN": 4.98, "PBEsol": 4.86, "RPBE": 4.33}}}], "result": {"in the perfect crystal": {"migration_barrier_eV": {"r²SCAN": 2.52, "PBEsol": 2.51, "RPBE": 2.33}}, "along [001]": {"migration_barrier_eV": {"r²SCAN": 2.79, "PBEsol": 2.73, "RPBE": 2.49}}, "along [1-30]": {"migration_barrier_eV": {"r²SCAN": 4.98, "PBEsol": 4.86, "RPBE": 4.33}}, "segregation_energy_eV_negative_if_bound": {"r²SCAN": -2.31, "PBEsol": -2.2, "RPBE": -1.93}, "easiest_top_over_the_lowest_state_in_the_perfect_crystal_eV": {"r²SCAN": 0.49, "PBEsol": 0.52, "RPBE": 0.55}, "easiest_direction_less_the_perfect_crystal_eV": {"r²SCAN": 0.27, "PBEsol": 0.22, "RPBE": 0.16}, "agreement": "The methods agree on the sign. In r²SCAN, PBEsol and RPBE the migration barrier is higher along the boundary. They span 0.11 eV, or 41% of the largest.", "with_the_segregation_energy_counted": {"about": "That difference plus the segregation energy is the change in the activation energy of the flux that this defect carries, while it's dilute and in equilibrium with the perfect crystal. A strongly bound one soon fills its sites, and then gains less. Another defect may carry more.", "easiest_direction_less_the_perfect_crystal_eV": {"r²SCAN": -2.04, "PBEsol": -1.98, "RPBE": -1.77}, "agreement": "The methods agree on the sign. In r²SCAN, PBEsol and RPBE that flux has a lower activation energy along the boundary. They span 0.27 eV, or 13% of the largest."}, "log10_rates": {"about": "The common logarithm of (kT/h) exp(−E/kT), per second, with that migration barrier as E. The prefactor is assumed, and entropies and correlation are left out, so it may be off by a few powers of ten. It's for a defect that is already there.", "at_100_C": {"easiest direction": {"r²SCAN": -24.8, "PBEsol": -24.0, "RPBE": -20.7, "spread": 4.1}, "perfect crystal": {"r²SCAN": -21.1, "PBEsol": -21.0, "RPBE": -18.6, "spread": 2.5}}, "at_400_C": {"easiest direction": {"r²SCAN": -7.7, "PBEsol": -7.3, "RPBE": -5.5, "spread": 2.2}, "perfect crystal": {"r²SCAN": -5.7, "PBEsol": -5.6, "RPBE": -4.3, "spread": 1.4}}}}, "structures": {"of": "Zr in place of Al, with one Al vacancy, at the boundary, relaxed in r²SCAN", "cell_A": [[8.9356, 0.0, 0.0], [0.0, 9.419, 0.0], [0.0, 0.0, 25.4271]], "boundary_at_z_A": 12.71, "symbols": "Rh Rh Rh Rh Rh Rh Rh Rh Rh Al Al Al Al Al Al Al Al Al Al Al Al Al Al Al Rh Rh Rh Rh Rh Rh Rh Rh Rh Rh Rh Rh Rh Rh Rh Rh Rh Rh Rh Rh Rh Rh Rh Rh Rh Rh Rh Rh Rh Rh Rh Rh Rh Rh Rh Rh Rh Rh Rh Rh Rh Rh Rh Rh Rh Rh Rh Rh Rh Rh Rh Rh Rh Rh Rh Rh Rh Rh Rh Rh Rh Rh Rh Rh Rh Rh Rh Rh Rh Al Al Al Al Al Al Al Al Al Al Al Al Al Al Al Al Al Al Al Al Al Al Al Al Al Al Al Al Al Al Al Al Al Al Al Al Al Al Al Al Al Al Al Al Al Al Al Al Al Al Al Al Al Al Al Al Al Al Al Al Al Zr", "lowest_form_A": [[0.0, 4.36, 0.0], [0.0, 1.32, 1.29], [0.0, 1.32, 24.13], [2.98, 4.36, 0.0], [2.98, 1.32, 1.29], [2.98, 1.32, 24.13], [5.96, 4.36, 0.0], [5.96, 1.32, 1.29], [5.96, 1.32, 24.13], [1.49, 8.92, 0.0], [1.49, 6.07, 1.3], [1.49, 3.24, 1.94], [1.49, 3.24, 23.49], [1.49, 6.07, 24.12], [4.47, 8.92, 0.0], [4.47, 6.07, 1.3], [4.47, 3.24, 1.94], [4.47, 3.24, 23.49], [4.47, 6.07, 24.12], [7.45, 8.92, 0.0], [7.45, 6.07, 1.3], [7.45, 3.24, 1.94], [7.45, 3.24, 23.49], [7.45, 6.07, 24.12], [0.0, 7.96, 2.09], [-0.0, 5.1, 3.07], [-0.0, 2.35, 4.03], [-0.0, 8.94, 4.97], [0.0, 6.11, 5.88], [0.0, 3.3, 6.88], [0.0, 0.49, 7.79], [0.0, 7.07, 8.7], [0.03, 4.3, 9.72], [0.02, 1.46, 10.74], [-0.01, 8.05, 11.42], [-0.09, 5.29, 12.72], [-0.01, 8.05, 14.01], [0.02, 1.46, 14.69], [0.03, 4.3, 15.71], [0.01, 7.07, 16.73], [0.0, 0.49, 17.64], [0.01, 3.3, 18.54], [0.0, 6.11, 19.55], [0.0, 8.94, 20.46], [-0.0, 2.35, 21.39], [-0.0, 5.1, 22.36], [-0.0, 7.96, 23.34], [2.98, 7.96, 2.09], [2.98, 5.1, 3.07], [2.98, 2.35, 4.04], [2.98, 8.94, 4.97], [2.98, 6.11, 5.88], [2.97, 3.3, 6.88], [2.97, 0.49, 7.79], [2.97, 7.07, 8.7], [2.95, 4.3, 9.72], [2.95, 1.46, 10.74], [2.99, 8.05, 11.42], [3.06, 5.29, 12.72], [2.99, 8.05, 14.01], [2.96, 1.46, 14.69], [2.95, 4.3, 15.71], [2.98, 7.07, 16.73], [2.98, 0.49, 17.64], [2.97, 3.3, 18.54], [2.98, 6.11, 19.55], [2.98, 8.94, 20.46], [2.98, 2.35, 21.39], [2.98, 5.1, 22.36], [2.98, 7.96, 23.34], [5.96, 7.96, 2.09], [5.96, 5.1, 3.07], [5.96, 2.35, 4.04], [5.96, 8.94, 4.97], [5.96, 6.11, 5.89], [5.96, 3.3, 6.89], [5.96, 0.49, 7.79], [5.96, 7.07, 8.7], [5.96, 4.29, 9.68], [5.96, 1.46, 10.67], [5.96, 8.09, 11.44], [5.96, 5.09, 12.72], [5.96, 8.08, 13.99], [5.96, 1.46, 14.76], [5.96, 4.29, 15.75], [5.96, 7.07, 16.73], [5.96, 0.49, 17.64], [5.96, 3.3, 18.54], [5.96, 6.11, 19.54], [5.96, 8.94, 20.45], [5.96, 2.35, 21.39], [5.96, 5.1, 22.36], [5.96, 7.96, 23.34], [1.49, 0.45, 3.07], [1.49, 7.06, 3.98], [1.49, 4.2, 4.97], [1.49, 1.42, 5.9], [1.49, 8.0, 6.85], [1.49, 5.2, 7.8], [1.49, 2.37, 8.85], [1.49, 8.98, 9.69], [1.49, 6.13, 10.77], [1.49, 0.28, 12.72], [1.49, 6.13, 14.66], [1.49, 8.98, 15.74], [1.49, 2.37, 16.58], [1.49, 5.2, 17.63], [1.49, 8.0, 18.58], [1.49, 1.42, 19.53], [1.49, 4.2, 20.46], [1.49, 7.06, 21.44], [1.49, 0.45, 22.36], [4.47, 0.45, 3.07], [4.47, 7.06, 3.98], [4.47, 4.2, 4.98], [4.47, 1.42, 5.9], [4.46, 8.01, 6.86], [4.44, 5.2, 7.81], [4.44, 2.36, 8.79], [4.46, 8.99, 9.69], [4.49, 6.17, 10.72], [4.44, 3.38, 11.42], [4.44, 0.49, 12.72], [4.45, 3.37, 14.0], [4.49, 6.17, 14.71], [4.46, 8.99, 15.74], [4.44, 2.36, 16.64], [4.44, 5.2, 17.61], [4.47, 8.0, 18.57], [4.47, 1.42, 19.53], [4.47, 4.2, 20.45], [4.47, 7.06, 21.44], [4.47, 0.45, 22.36], [7.44, 0.45, 3.07], [7.44, 7.06, 3.98], [7.45, 4.2, 4.98], [7.45, 1.42, 5.9], [7.45, 8.0, 6.86], [7.47, 5.2, 7.81], [7.47, 2.36, 8.79], [7.45, 8.99, 9.69], [7.42, 6.17, 10.72], [7.47, 3.38, 11.43], [7.47, 0.49, 12.72], [7.47, 3.38, 14.0], [7.43, 6.17, 14.71], [7.46, 8.99, 15.74], [7.47, 2.36, 16.64], [7.47, 5.2, 17.61], [7.45, 8.0, 18.57], [7.45, 1.42, 19.53], [7.45, 4.2, 20.45], [7.44, 7.06, 21.44], [7.44, 0.45, 22.36], [1.49, 3.18, 12.71]], "top_of_the_easiest_route_A": [[0.0, 4.36, 0.0], [0.0, 1.32, 1.29], [0.0, 1.32, 24.13], [2.98, 4.36, 0.0], [2.98, 1.32, 1.29], [2.98, 1.32, 24.13], [5.96, 4.36, 0.0], [5.96, 1.32, 1.29], [5.96, 1.32, 24.13], [1.49, 8.92, 0.0], [1.49, 6.07, 1.3], [1.49, 3.24, 1.94], [1.49, 3.24, 23.49], [1.49, 6.07, 24.12], [4.47, 8.92, 0.0], [4.47, 6.07, 1.3], [4.47, 3.24, 1.94], [4.47, 3.24, 23.49], [4.47, 6.07, 24.12], [7.45, 8.92, 0.0], [7.45, 6.07, 1.3], [7.45, 3.24, 1.94], [7.45, 3.24, 23.49], [7.45, 6.07, 24.12], [0.0, 7.95, 2.07], [-0.0, 5.09, 3.06], [-0.0, 2.33, 4.02], [-0.0, 8.9, 4.95], [-0.01, 6.07, 5.86], [-0.01, 3.25, 6.86], [-0.01, 0.43, 7.76], [-0.02, 7.0, 8.69], [0.04, 4.23, 9.7], [0.02, 1.38, 10.68], [-0.0, 8.0, 11.44], [-0.01, 5.16, 12.76], [-0.0, 8.16, 14.01], [-0.01, 1.53, 14.77], [-0.01, 4.37, 15.81], [-0.0, 7.14, 16.75], [0.01, 0.54, 17.66], [0.0, 3.35, 18.57], [0.0, 6.16, 19.58], [0.0, 8.97, 20.47], [0.0, 2.38, 21.41], [0.0, 5.12, 22.37], [0.0, 7.97, 23.35], [2.98, 7.95, 2.07], [2.98, 5.09, 3.05], [2.98, 2.32, 4.0], [2.98, 8.9, 4.94], [2.98, 6.07, 5.85], [2.98, 3.23, 6.8], [2.98, 0.42, 7.72], [2.98, 7.01, 8.68], [2.98, 4.28, 9.43], [2.98, 1.13, 10.5], [2.98, 7.94, 11.43], [2.98, 5.42, 12.99], [2.98, 8.17, 14.02], [2.98, 1.62, 14.65], [2.98, 4.38, 15.79], [2.98, 7.15, 16.75], [2.98, 0.56, 17.64], [2.98, 3.35, 18.57], [2.98, 6.16, 19.57], [2.98, 8.98, 20.46], [2.98, 2.38, 21.4], [2.98, 5.12, 22.37], [2.98, 7.97, 23.35], [5.96, 7.95, 2.07], [5.96, 5.09, 3.06], [5.96, 2.33, 4.02], [5.96, 8.9, 4.95], [5.97, 6.07, 5.86], [5.96, 3.25, 6.86], [5.96, 0.43, 7.76], [5.97, 7.0, 8.69], [5.91, 4.23, 9.7], [5.94, 1.38, 10.68], [5.96, 8.0, 11.44], [5.97, 5.17, 12.76], [5.96, 8.16, 14.01], [5.97, 1.53, 14.77], [5.97, 4.37, 15.81], [5.96, 7.14, 16.75], [5.95, 0.54, 17.66], [5.96, 3.35, 18.57], [5.96, 6.16, 19.58], [5.96, 8.97, 20.47], [5.96, 2.38, 21.41], [5.96, 5.12, 22.37], [5.96, 7.97, 23.35], [1.49, 0.43, 3.05], [1.49, 7.03, 3.97], [1.49, 4.16, 4.95], [1.49, 1.38, 5.87], [1.49, 7.96, 6.84], [1.44, 5.17, 7.72], [1.48, 2.3, 8.78], [1.43, 8.83, 9.64], [1.51, 6.03, 10.79], [1.51, 0.48, 12.68], [1.39, 3.49, 13.99], [1.44, 6.28, 14.77], [1.5, 9.07, 15.75], [1.5, 2.42, 16.65], [1.5, 5.27, 17.67], [1.49, 8.06, 18.59], [1.49, 1.46, 19.55], [1.49, 4.24, 20.48], [1.49, 7.09, 21.46], [1.49, 0.47, 22.37], [4.47, 0.43, 3.05], [4.47, 7.03, 3.97], [4.47, 4.16, 4.95], [4.47, 1.38, 5.87], [4.47, 7.96, 6.84], [4.52, 5.17, 7.72], [4.48, 2.3, 8.78], [4.52, 8.83, 9.64], [4.45, 6.03, 10.79], [4.45, 0.48, 12.68], [4.57, 3.49, 13.99], [4.52, 6.27, 14.77], [4.46, 9.07, 15.75], [4.46, 2.42, 16.65], [4.46, 5.27, 17.67], [4.47, 8.06, 18.59], [4.47, 1.46, 19.55], [4.47, 4.24, 20.48], [4.47, 7.09, 21.46], [4.47, 0.47, 22.37], [7.45, 0.43, 3.06], [7.45, 7.04, 3.96], [7.45, 4.17, 4.96], [7.45, 1.38, 5.88], [7.45, 7.95, 6.85], [7.45, 5.11, 7.84], [7.44, 2.31, 8.8], [7.44, 8.96, 9.71], [7.44, 6.09, 10.75], [7.44, 3.32, 11.42], [7.45, 0.5, 12.68], [7.45, 3.44, 14.02], [7.45, 6.24, 14.65], [7.45, 9.04, 15.77], [7.45, 2.4, 16.68], [7.45, 5.28, 17.68], [7.45, 8.06, 18.6], [7.45, 1.46, 19.55], [7.45, 4.24, 20.48], [7.45, 7.09, 21.46], [7.45, 0.47, 22.37], [2.98, 3.26, 11.66]]}, "run_times": ["search for forms and paths on the learned potential PET-MAD (155 atoms): 1,579 s on 16 vCPUs (AMD EPYC 9755).", "r²SCAN relaxations of forms, paths and saddles in the DFT code, 10 runs (155 atoms): 15 to 147 s each on one H100.", "force constants on the learned potential PET-MAD, from which DFT's optimiser starts, 9 runs (155 atoms): 50 to 266 s each on 8 vCPUs (AMD EPYC 9755).", "search for forms and paths on the learned potential PET-MAD, 9 runs (127 to 155 atoms): 2 to 207 s each on 8 vCPUs (AMD EPYC 9755).", "r²SCAN single point, with a search for lower electronic states, in the DFT code, 15 runs (127 to 155 atoms): 30 to 48 s each on one H100.", "PBEsol stresses of the perfect crystal, for its lattice, in the DFT code (2 atoms): 10 s on 16 vCPUs (AMD EPYC).", "PBEsol single point, with a search for lower electronic states, in the DFT code, 6 runs (127 to 155 atoms): 18 to 28 s each on one H100.", "RPBE stresses of the perfect crystal, for its lattice, in the DFT code (2 atoms): 8 s on 16 vCPUs (AMD EPYC).", "RPBE single point, with a search for lower electronic states, in the DFT code, 6 runs (127 to 155 atoms): 18 to 30 s each on one H100.", "r²SCAN single point, with a search for lower electronic states, in the DFT code (156 atoms): 38 s on one H200.", "PBEsol single point, with a search for lower electronic states, in the DFT code (156 atoms): 18 s on one H200.", "RPBE single point, with a search for lower electronic states, in the DFT code (156 atoms): 21 s on one H200.", "r²SCAN relaxations of forms, paths and saddles in the DFT code, 4 runs (127 atoms): 219 to 477 s each on 8 vCPUs (AMD EPYC 9755).", "r²SCAN single point, with a search for lower electronic states, in the DFT code (128 atoms): 207 s on 16 vCPUs (AMD EPYC).", "PBEsol single point, with a search for lower electronic states, in the DFT code (128 atoms): 87 s on 16 vCPUs (AMD EPYC).", "RPBE single point, with a search for lower electronic states, in the DFT code (128 atoms): 80 s on 16 vCPUs (AMD EPYC)."]}